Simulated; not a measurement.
{"formula": "Tl4SrU3O12", "space_group": "Im-3m", "property": "spin–orbit splittings at the band edges", "method": {"name": "r²SCAN with spin–orbit coupling", "program": "dft", "known_error": "In our tests on 11 semiconductors with no atom heavier than tellurium, r²SCAN's split-off energies were typically 5% under the measured ones (in Carrier and Wei, arXiv:cond-mat/0403409), while its gaps are usually too narrow, and its spin splittings have had only one test against measurement (Sakano et al., arXiv:1205.3005)."}, "notes": ["The bands, and so the gap, were made self-consistent with spin–orbit coupling, with no atom moved.", "The crystal has an inversion, which with time reversal keeps every level twofold, so no band's spins are split.", "The remaining notes are on the crystal's structure and ground state.", "Where empty 5f levels set the gap, that in r²SCAN can be far narrower than a hybrid functional's, and we haven't tested it against measurement.", "With spin–orbit coupling a gap in r²SCAN is usually too narrow, so it needn't be nearer the real one than the gap without."], "values": {"r²SCAN_gap_without_the_coupling_eV": 1.96, "r²SCAN_gap_with_the_coupling_eV": 1.59, "valence_top_at": "H", "conduction_bottom_at": "Γ", "valence_split_off_energy_eV": 0.099, "valence_spin_splitting_meV": 0, "valence_spin_splitting_coefficient_α_eV_Å": 0, "conduction_spin_splitting_meV": 0, "conduction_spin_splitting_coefficient_α_eV_Å": 0}, "structure": {"cell": {"a": 8.762}, "sites": [["Tl", "8c", 0.25, 0.25, 0.25], ["Sr", "2a", 0, 0, 0], ["U", "6b", 0, 0.5, 0.5], ["O", "12d", 0.25, 0, 0.5], ["O", "12e", 0.2801, 0, 0]], "relaxed_in": "r²SCAN", "starting_structure": "a calculated one from the Alexandria database"}, "ground_state": {"method": "r²SCAN", "program": "dft", "energy_above_hull_meV_per_atom": 7, "magnetic_order": "none"}, "notes_on_the_results": {"notes": ["Without the coupling, the valence edge at H is a threefold level. With it, the edge there is twofold, counting spins, and a fourfold level lies 99 meV lower, which is the split-off energy. The coupling has the reverse of its sign in p orbitals, so papers often give this energy a minus sign.", "Without the coupling, the conduction edge isn't a threefold level that lies clear of the other bands, so it gets no split-off energy."]}, "run_times": {"this_property": ["r²SCAN+SOC single point with band energies (20 atoms, 3×3×3 k-mesh, with a search for the band edges over many further k-points): 12 s on 16 vCPUs (Intel Xeon)."]}}